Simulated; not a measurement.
{"formula": "PdF4", "space_group": "Fdd2", "property": "piezoelectric response", "method": {"name": "r²SCAN, from the Berry phases and stresses of strained cells, the Born charges and the vibrations at Γ, at 0 K", "program": "dft", "known_error": "In our tests of r²SCAN on three crystals like wurtzite, d₃₃ was 2 to 20% from the measured one, and a soft crystal's coefficients, or those whose electrons' and atoms' parts largely cancel, can be much further off."}, "notes": ["The coefficients are the independent ones of one domain, in Voigt's notation, with x along a and y in the plane of a and b. e is for a held strain, and d for a free crystal. Both change sign in the inverted crystal.", "The remaining notes are on the crystal's structure and ground state.", "In our tests on compounds of Rh, Ir, Pd, Pt or Au with oxygen or a halogen, the gap in r²SCAN was typically 30 to 50% narrower than HSE06's, which may itself be too wide."], "caution": "Some of these results are doubtful; see the notes after them.", "values": {"largest_longitudinal_e_C_per_m2": 0.3, "largest_longitudinal_d_pC_per_N": 7.5, "largest_shear_d_pC_per_N": 6.1, "size_of_hydrostatic_d_pC_per_N": 8.8, "largest_longitudinal_g_mV_m_per_N": 217, "largest_thickness_coupling_k2_percent": 6.8, "largest_shear_thickness_coupling_k2_percent": 1.4, "largest_clamped_film_e31f_C_per_m2": 0.1, "largest_harvesting_figure_GPa": 0.29, "e_C_per_m2": {"e15": -0.12, "e24": -0.12, "e31": -0.28, "e32": -0.28, "e33": -0.29}, "d_pC_per_N": {"d15": -6.1, "d24": -5.1, "d31": -2.0, "d32": 0.7, "d33": -7.5}, "elastic_constants_GPa": {"C11": 74.6, "C12": 51.1, "C13": 22.1, "C22": 96.0, "C23": 32.4, "C33": 35.4, "C44": 23.6, "C55": 19.0, "C66": 41.5}}, "structure": {"cell": {"a": 9.159, "b": 9.426, "c": 5.793}, "sites": [["Pd", "8a", 0, 0, 0], ["F", "16b", 0.1132, 0.0894, 0.7807], ["F", "16b", 0.1144, 0.0915, 0.2589]], "relaxed_in": "r²SCAN", "starting_structure": "a calculated one from the Materials Project"}, "ground_state": {"method": "r²SCAN", "program": "dft", "energy_above_hull_meV_per_atom": 0, "magnetic_order": "none"}, "notes_on_the_results": {"notes": ["The longitudinal e is largest in size along (x, y, z) = (0.00, 0.50, 0.86), at −0.30 C/m². Of that, −0.14 comes from the electrons with the atoms held, and −0.16 from the atoms' shifts, to which the vibration at 669 cm⁻¹ (81% F and 19% Pd, by kinetic energy) gives −0.25.", "A plate's most nearly longitudinal thickness vibration has a coupling k² of up to 6.8%, with the plate's normal along c. Along it, the static permittivity with the cell held is 3.6, and the stiffness against stretching is 35 GPa. A shear thickness vibration's k² is up to 1.4%, with the normal along (x, y, z) = (0.23, 0.34, 0.91). Its motion is along (x, y, z) = (−0.17, −0.67, 0.72), with an e of 0.09 C/m² in size and a stiffness at zero field of 15.5 GPa. The static permittivity along that normal is 4.0.", "In a film that its substrate holds in the plane, the transverse coefficient e₃₁,f, which is the charge on its faces for a stretch in the plane, is up to 0.10 C/m² in size, with the film's normal along (x, y, z) = (0.00, 0.41, 0.91). With that normal, e₃₁,f is −0.10 C/m² for a stretch along (x, y, z) = (1.00, 0.00, 0.00), against −0.05 for one across that. Of the −0.10, −0.02 comes from the electrons with the atoms held, and −0.08 from the atoms' shifts, to which the vibration at 669 cm⁻¹ (81% F and 19% Pd, by kinetic energy) gives −0.09. The harvesting figure e₃₁,f²/ε is up to 0.29 GPa, with the normal along (x, y, z) = (0.00, 0.29, 0.96), where the film's relative permittivity is 4.0.", "In size, the largest longitudinal d is 7.5 pC/N, along c. The largest voltage coefficient g of a plate with electrodes on its faces, which is d over the free crystal's permittivity, both along its normal, is 217 mV m/N, along c. The largest shear coefficient of any cut is 6.1 pC/N in size, with the field along a, and the shear in a plane that contains the field. The hydrostatic coefficient, which is the polarisation that an equal pressure on all sides gives, is 8.8 pC/N in size. For a field along the polar axis, in whichever sense gives the larger result, the least of the three principal strain coefficients is −0.7 pC/N. That is no further from zero than its error of 0.8 pC/N, so its sign isn't settled.", "The remaining notes are on the crystal's structure and ground state.", "The crystal's relaxation began in space group Cc with 10 atoms in the primitive cell, and ended within 0.03 Å of the higher symmetry of space group Fdd2."]}, "run_times": {"this_property": ["r²SCAN DFPT Γ-point phonons, permittivity and Born charges with their ground state (10 atoms, 6×6×6 k-mesh, further k-points of its own for the field's response): 55 s on 16 vCPUs (Intel Xeon).", "r²SCAN single point with Berry-phase polarisation, 7 runs (10 atoms, 6×6×6 k-mesh): 18 to 34 s each on 4 vCPUs (Intel Xeon), summing to 3.2 min.", "Together these used 28 vCPU-minutes."]}}